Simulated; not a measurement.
{"formula": "VOBr", "space_group": "Pmmn", "property": "infrared spectrum", "method": {"name": "r²SCAN+U+rVV10 (U = 1 eV on V), from the harmonic vibrations at Γ and the Born charges, with those charges from Berry phases, and with the electronic permittivity in HSE06", "program": "dft", "known_error": "In our tests of r²SCAN on 200 measured infrared and Raman lines of 41 crystals, half of the frequencies were within 1.6% and nine in ten within 7%, soft ones worst, but no intensity was compared with a measurement; none of those tests was on a magnet."}, "notes": ["In our tests HSE06's electronic permittivity was 5% below the measured one in MnO, and 7 to 25% below PBEsol+U's in four oxides.", "By symmetry, the optical modes are 3Ag + 3B2g + 3B3g, seen in Raman spectra alone; and 2B1u + 2B2u + 2B3u, seen in infrared spectra alone.", "Only a few kinds of bond are examined in naming a mode's motion, so it may also stretch others.", "The magnetic order has less symmetry than the atoms, and the modes are averaged over its domains, so any splitting that it causes is left out.", "The lines are at their harmonic, transverse frequencies. Stability away from Γ wasn't calculated. Intensities are areas, averaged over directions and for a mole of the formula as it's written. A relative one has the largest as 100, and is null where symmetry forbids the line. Brackets give the direction of the field that is absorbed. Only the main shares of the kinetic energy are given.", "The remaining notes are on the crystal's structure and ground state.", "In our tests on oxides, the gap in r²SCAN with a U missed measured ones by 0.5 eV on average, and was about as often too wide as too narrow.", "r²SCAN+U+rVV10 can choose the wrong magnetic order, or give one to a crystal that really has none."], "caution": "The crystal's structure or ground state is in some doubt; see the notes after the results.", "values": {"infrared_active_lines": 6, "strongest_line_cm-1": 466, "its_intensity_km_per_mol": 1269, "total_intensity_km_per_mol": 2031, "highest_polar_longitudinal_frequency_cm-1": 713, "lines": [{"frequency_cm-1": 57, "symmetry": "B3g", "relative_intensity": null, "raman_active": true, "kinetic_energy": "Br 100%"}, {"frequency_cm-1": 74, "symmetry": "B2u (∥ b)", "relative_intensity": 0, "raman_active": false, "kinetic_energy": "Br 46%, V 42%"}, {"frequency_cm-1": 106, "symmetry": "B2g", "relative_intensity": null, "raman_active": true, "kinetic_energy": "Br 93%"}, {"frequency_cm-1": 142, "symmetry": "Ag", "relative_intensity": null, "raman_active": true, "kinetic_energy": "Br 87%"}, {"frequency_cm-1": 172, "symmetry": "B3u (∥ a)", "relative_intensity": 5, "raman_active": false, "kinetic_energy": "Br 46%, V 39%, O 15%"}, {"frequency_cm-1": 244, "symmetry": "B3g", "relative_intensity": null, "raman_active": true, "kinetic_energy": "V 96%"}, {"frequency_cm-1": 248, "symmetry": "B2g", "relative_intensity": null, "raman_active": true, "kinetic_energy": "V 92%"}, {"frequency_cm-1": 253, "symmetry": "B1u (∥ c)", "relative_intensity": 2, "raman_active": false, "kinetic_energy": "Br 46%, V 41%"}, {"frequency_cm-1": 349, "symmetry": "Ag", "relative_intensity": null, "raman_active": true, "kinetic_energy": "V 88%"}, {"frequency_cm-1": 359, "symmetry": "Ag", "relative_intensity": null, "raman_active": true, "kinetic_energy": "O 98%", "motion": "stretches V–O"}, {"frequency_cm-1": 399, "symmetry": "B3u (∥ a)", "relative_intensity": 38, "raman_active": false, "kinetic_energy": "O 74%, V 26%", "motion": "stretches V–O"}, {"frequency_cm-1": 450, "symmetry": "B2g", "relative_intensity": null, "raman_active": true, "kinetic_energy": "O 98%", "motion": "stretches V–O"}, {"frequency_cm-1": 466, "symmetry": "B2u (∥ b)", "relative_intensity": 100, "raman_active": false, "kinetic_energy": "O 77%, V 23%", "motion": "stretches V–O"}, {"frequency_cm-1": 496, "symmetry": "B1u (∥ c)", "relative_intensity": 15, "raman_active": false, "kinetic_energy": "O 76%, V 24%", "motion": "stretches V–O"}, {"frequency_cm-1": 595, "symmetry": "B3g", "relative_intensity": null, "raman_active": true, "kinetic_energy": "O 96%", "motion": "stretches V–O"}]}, "structure": {"origin_choice": 2, "cell": {"a": 3.418, "b": 3.759, "c": 8.42}, "sites": [["V", "2a", 0.25, 0.25, 0.1069], ["O", "2b", 0.25, 0.75, 0.0401], ["Br", "2b", 0.25, 0.75, 0.6731]], "relaxed_in": "r²SCAN+U+rVV10 (U = 1 eV on V)", "starting_structure": "a measured one from the Crystallography Open Database"}, "ground_state": {"method": "r²SCAN+U+rVV10", "program": "dft", "energy_above_hull_meV_per_atom": 0, "magnetic_order": "antiferromagnetic"}, "notes_on_the_results": {"notes": ["The Born charges, as means over directions and each element's atoms, are 3.38 for V, −2.42 for O and −0.96 for Br. A line's dipole needn't follow from the mean Born charges, since their principal values run from 2.21 to 4.24 for V, from −3.90 to −1.34 for O and from −1.68 to −0.34 for Br.", "The remaining notes are on the crystal's structure and ground state.", "In its magnetic order, a distortion strains the crystal by up to 0.4%, which is averaged out in the structure that is given."]}, "run_times": {"this_property": ["r²SCAN+U+rVV10 finite-difference Γ-point phonons with their ground state (12 atoms, 72 k-points, spin-polarised): 78 s on 16 vCPUs (AMD EPYC).", "r²SCAN+U+rVV10 single point with Berry-phase polarisation, 10 runs (12 atoms, 144 k-points, spin-polarised): 7 to 39 s each on 16 vCPUs, summing to 3.6 min.", "HSE06 single point (12 atoms, 24 k-points, spin-polarised): 99 s on 16 vCPUs (Intel Xeon).", "HSE06 DFPT permittivity and Born charges with their ground state (12 atoms, 24 k-points, further k-points of its own for the field's response, spin-polarised): 2.8 min on 32 vCPUs (Intel Xeon).", "Together these used 3.3 vCPU-hours."]}}